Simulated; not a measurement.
{"formula": "LaInO3", "space_group": "Pnma", "property": "barrier to an ion's migration", "of": {"ion": "La", "charge": 3, "mechanism": "vacancy", "path": "the easiest that leads in all three directions"}, "method": {"name": "r²SCAN in a supercell, on paths from nudged elastic bands in the learned potential PET-MAD", "program": "The DFT code, with UPET 0.3.1 and ASE 3.30 for the paths"}, "notes": ["The barrier is the least energy, above the lowest form of one isolated vacancy, at which the hops that were found join into one network in three directions. The energy to make the vacancy, its binding to other defects, and zero-point motion are left out.", "The supercell has 80 atoms and repeats every 11.5 Å, with the crystal's lattice held. The vacancy is made by removing La³⁺, against a uniform background charge, so no polaron goes with it. A real vacancy may take a lower charge than that.", "The potential's own values and the size corrections come from structures that the learned potential PET-MAD relaxed and DFT didn't. The potential was trained on r²SCAN, and has no notion of charge.", "Each energy has its own size correction, for the strain between the defect and its periodic copies, which the potential finds in a cell of 320 atoms. By a sum over point charges, the charge's interaction with its copies makes the barrier too high by about 1.9 eV divided by the static permittivity, which wasn't calculated.", "Fixed settings of the search for hops, unless a run says otherwise: BFGS relaxes the defect's forms to 0.015 eV/Å or for 150 steps, whichever comes first. A band starts with 5 to 9 images between its ends, and has springs of 1 eV/Å² and the improved tangent. FIRE moves it to 0.3 eV/Å or for 25 steps, and then, with its top image climbing and looser limits for the others, to 0.04 eV/Å or for 80 steps. A band that passes a resting place is split there. A top image that hasn't settled is then moved on its own, by BFGS. A hop is given up if its ends relax to other places, if over 0.12 eV/Å is left on its top image, or if an atom jumps over 2.2 Å between images. In a larger cell BFGS relaxes each form and saddle to 0.01 eV/Å or for 110 steps, with a saddle kept from moving along its band. Any band still running 120 minutes into the search is stopped, and so is any relaxation at 180 minutes.", "Fixed settings of DFT's correction of a hop: it takes up to 10 quasi-Newton steps, which start from the potential's force constants and move no atom over 0.2 Å. They end once the next is predicted to change the energy by under 0.02 eV, or 0.06 after the last that is allowed, and that change is added. A saddle whose first forces reach 0.15 eV/Å (rms) is also tested by a step off it, if any step is left.", "The remaining notes are on the crystal's structure and ground state.", "The gap in r²SCAN is typically 20 to 30% too narrow, by our tests."], "caution": "Some of these results are doubtful; see the notes after them.", "structure": {"cell": {"a": 5.949, "b": 8.252, "c": 5.734}, "sites": [["La", "4c", 0.0533, 0.25, 0.4845], ["In", "4a", 0, 0, 0], ["O", "4c", 0.4552, 0.25, 0.6129], ["O", "8d", 0.1984, 0.5598, 0.6961]], "relaxed_in": "r²SCAN", "starting_structure": "a measured one from the Crystallography Open Database"}, "values": {"barrier_in_all_three_directions_eV": 3.11, "hops_calculated_in_DFT": [{"between": "two La sites", "length_Å": 4.26, "direction": "along ⟨101⟩", "saddle_above_the_lowest_form_eV": 3.02}, {"between": "two La sites", "length_Å": 4.18, "saddle_above_the_lowest_form_eV": 3.11}], "neighbours_of_the_moving_ion": {"at_the_limiting_saddle": "4 O at 2.24 to 2.44 Å, 2 more O at 2.92 Å and 4 In at 3.06 to 3.15 Å", "nearest_other_atom_there": "O at 3.71 Å", "nearest_O_there_had_they_not_moved": "1.70 to 2.55 Å", "nearest_O_when_it_is_on_its_lattice_site": "6 at 2.38 to 2.72 Å"}, "size_correction_in_the_barrier_eV": 0.06, "by_the_learned_potential_alone": {"barrier_in_all_three_directions_eV": 3.06, "energies_along_the_limiting_hop_without_size_correction_eV": [0.02, 0.45, 1.24, 2.24, 3.0, 2.29, 1.2, 0.44, 0.0], "limiting_hop_bows_by_Å": 0.1}}, "ground_state": {"method": "r²SCAN", "program": "dft", "energy_above_hull_meV_per_atom": 0, "magnetic_order": "none"}, "notes_on_the_results": {"notes": ["On the potential's vacancy and saddle, r²SCAN found forces of 0.09 eV/Å (rms). Relaxing them in r²SCAN moved atoms by up to 0.13 Å. That took 1 step for the vacancy and 1 step for the saddle.", "The easiest path, which crosses the crystal along a, takes 3.02 eV, by a calculation that rests partly on structures which only the potential relaxed.", "The potential's own barrier is rough, as any over 3 eV is, since a potential learns few cells that are so squeezed.", "In the supercell the potential has 2.82 eV for the saddle that limits its own easiest path, and on the same structures, with no atom moved, a second potential, PET-OMat, has 2.78 eV.", "The search follows a limited number of forms and hops, and can miss a lower path. Of 6 candidate hops, 3 were followed to a saddle.", "The remaining notes are on the crystal's structure and ground state.", "Only estimates put some other structures of this formula higher, so one may still be lower. They rest partly on a stored DFT result in the DFT code's r²SCAN, and partly on structures that a learned potential relaxed, and DFT didn't."]}, "run_times": {"this_property": ["The learned potential PET-MAD, relaxations and nudged elastic bands for a vacancy's hops (79 atoms, at least 3 paths, minima and saddles relaxed again with 319 atoms): 7.1 min on 16 vCPUs (AMD EPYC).", "The learned potential PET-MAD, finite-difference Hessian to precondition DFT's steps, 3 runs (79 atoms): 64 to 79 s each on 4 vCPUs (Intel Xeon), summing to 3.6 min.", "r²SCAN single point, 6 runs (79 atoms, 1 k-point, charged cell): 55 to 59 s each on 4 vCPUs (AMD EPYC), summing to 5.7 min.", "Together these used 2.5 vCPU-hours."]}}